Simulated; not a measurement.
{"molecule": "OsF4", "what": "The cross section and rate for the ionisation of osmium tetrafluoride by electrons, with its polarisability, in the gas", "formula": "F4Os", "about": "Each species is calculated as one molecule in vacuum, in its lowest form found. Molecules are chosen to fill series, and some have never been made.", "series": ["The ions of MF4, in the gas", "The ions of OsX4, in the gas", "The ions of OsFₙ, in the gas"], "method": {"structure": "The lowest form found of the neutral, a quintet, from starts that the learned potential OrbMol-v2 proposed. It was relaxed in ωB97X-D3(BJ), in PySCF.", "cross_section": "The binary-encounter-Bethe (BEB) model of Kim and Rudd (Phys. Rev. A 50, 3954), a formula with no fitted constant, on the binding and kinetic energies of Hartree–Fock orbitals from PySCF 2.15.1. Those are in def2-TZVP. The level with the largest share (98%) of the orbital that ωB97X-D3(BJ)'s ion lacks is moved to ωB97M-V's vertical ionisation energy, as is any that lies above that, and the others keep Hartree–Fock's energies, which are often too deep. The rates depend strongly on those levels, so they're rougher than the peak. It's the total over all the ions that a collision gives, but leaves out excitation followed by autoionisation. Orbitals of like energies are listed together. Atoms beyond Ne have that basis uncontracted, and SBKJC core potentials, after Huo and Kim (Chem. Phys. Lett. 319, 576). Ionisation from those cores is left out.", "on_G₀W₀'s_levels": "The same sum, on ωB97X-D3(BJ)'s orbitals in that basis, with their binding energies from PySCF's G₀W₀ (density-fitted, by analytic continuation), and with no level moved. Each estimates a band of the photoelectron spectrum, without spin–orbit coupling, though beyond about 20 eV a real band often breaks up into satellites. Levels that DFT puts deeper than 40 eV only keep DFT's energies, and are marked so. A level's make-up is Löwdin's, in the free atoms' orbitals. Each spin has levels of its own, which only roughly stand for the ion's multiplets.", "dipole_and_polarisability": "ωB97M-V without its VV10 term, in PySCF, with all electrons in x2c-TZVPPall and diffuse functions. The polarisability is the electronic part alone, from the dipole in small static fields."}, "checks_against_measurements": ["On 1 measured peak cross section of a transition metal's compound, BEB on Hartree–Fock's levels is off by 0.30 Å² (2.0%), but that is too few to judge. BEB on G₀W₀'s levels is off by 9.7%.", "The rates, and the cross sections away from the peak, aren't checked.", "On 23 measured first photoelectron bands of transition metals' compounds (mostly closed shells), G₀W₀ is off by a mean of 0.25 eV (2.6%) and at most 0.7 eV, which passes the limit of 5% that was set beforehand. Their deeper levels aren't checked.", "On 16 measured polarisabilities (of hydrides, halides, three metallocenes and OsO4), ωB97M-V is off by a mean of 0.31 Å³ (3.6%), which passes the limit of 6% that was set beforehand, as do its trends. It had no case like this one, so this counts as unchecked."], "doubts": ["Some of these results are doubtful; see the notes after them."], "vertical_ionisation_energy_eV": {"ωB97M-V": 11.75, "PBE0-D3(BJ)": 11.55, "r²SCAN-D4": 11.04, "B2GP-PLYP-D3(BJ)": 11.43, "CCSD(T)": 11.66}, "Hartree–Fock_orbitals_[binding_eV,kinetic_eV,electrons]": [[15.0, 87.4, 1, "moved to the ionisation energy"], [15.8, 86.0, 2], [16.9, 86.0, 2], [17.0, 55.5, 1], [17.5, 87.4, 5], [17.7, 77.2, 1], [18.1, 75.0, 2], [18.3, 84.2, 3], [18.8, 82.6, 3], [19.6, 70.5, 1], [20.4, 77.4, 1], [20.9, 77.5, 1], [21.3, 64.5, 2], [21.4, 74.2, 2], [22.3, 63.0, 1], [42.7, 107.2, 5], [43.5, 102.9, 3], [64.9, 57.7, 3], [72.4, 56.6, 3], [111.2, 43.5, 1], [116.7, 42.5, 1], [715.8, 1013.4, 8]], "BEB_cross_section_Å²": {"12 eV": 0.00531, "15 eV": 0.0759, "20 eV": 0.637, "30 eV": 2.94, "50 eV": 5.6, "70 eV": 6.8, "100 eV": 7.45, "200 eV": 7.04, "500 eV": 4.75, "1000 eV": 3.05}, "its_peak": {"eV": 121, "Å²": 7.54}, "BEB_rate_coefficient_for_Maxwellian_electrons_m³_per_s": {"kT = 2 eV": {"value": 1.6e-17, "with_the_methods'_highest_and_lowest_ionisation_energies": [1.6e-17, 2.2e-17]}, "kT = 3 eV": {"value": 2.5e-16, "with_the_methods'_highest_and_lowest_ionisation_energies": [2.5e-16, 2.9e-16]}, "kT = 5 eV": {"value": 3.1e-15, "with_the_methods'_highest_and_lowest_ionisation_energies": [3.1e-15, 3.3e-15]}, "kT = 10 eV": {"value": 2.8e-14, "with_the_methods'_highest_and_lowest_ionisation_energies": [2.8e-14, 2.8e-14]}}, "on_G₀W₀'s_levels": {"G₀W₀_levels_[binding_eV,kinetic_eV,electrons,make-up]": [[11.7, 86.5, 1, "51% Os 5d, 47% F 2p"], [12.6, 84.6, 2, "50% Os 5d, 49% F 2p"], [14.3, 51.2, 1, "64% Os 5d, 22% Os 6s"], [14.3, 92.1, 1, "100% F 2p"], [14.7, 85.3, 1, "99% F 2p"], [15.0, 89.3, 3, "99% F 2p"], [15.3, 77.7, 1, "98% F 2p"], [15.6, 89.3, 3, "99% F 2p"], [15.9, 71.9, 2, "77% F 2p, 23% Os 5d"], [15.9, 85.7, 2, "97% F 2p"], [16.2, 83.4, 3, "98% F 2p"], [17.3, 66.8, 1, "74% F 2p, 26% Os 5d"], [17.6, 65.5, 2, "51% F 2p, 49% Os 5d"], [17.9, 78.4, 1, "81% F 2p"], [18.4, 77.5, 2, "70% F 2p, 22% Os 5d"], [18.5, 62.4, 1, "53% F 2p, 47% Os 5d"], [18.9, 77.4, 1, "66% F 2p, 27% Os 5d"], [36.6, 108.8, 5, "96% F 2s"], [37.3, 103.6, 3, "85% F 2s"], [59.4, 57.3, 3, "99% Os 5p", "DFT's"], [62.4, 56.9, 3, "99% Os 5p", "DFT's"], [100.5, 43.9, 1, "99% Os 5s", "DFT's"], [102.9, 43.5, 1, "99% Os 5s", "DFT's"], [674.3, 1012.9, 8, "100% F 1s", "DFT's"]], "BEB_cross_section_Å²": {"12 eV": 0.00735, "15 eV": 0.203, "20 eV": 1.67, "30 eV": 4.62, "50 eV": 7.66, "70 eV": 8.92, "100 eV": 9.51, "200 eV": 8.68, "500 eV": 5.73, "1000 eV": 3.64}, "its_peak": {"eV": 110, "Å²": 9.53}, "BEB_rate_coefficient_for_Maxwellian_electrons_m³_per_s": {"kT = 2 eV": 4.3e-17, "kT = 3 eV": 6e-16, "kT = 5 eV": 6e-15, "kT = 10 eV": 4.4e-14}, "agreement": "Its first level, at 11.67 eV, is 1% below ωB97M-V's vertical ionisation energy without its spin–orbit shift. Its peak is 26% above that on Hartree–Fock's levels, and its rate at kT = 3 eV is 135% above theirs."}, "in_ωB97M-V": {"dipole_moment_D": 0.0, "mean_polarisability_Å³": 6.02}, "atoms_in_ωB97X-D3(BJ)_Å": "Os 0.000 0.000 0.000; F -0.118 -1.811 -0.423; F 0.130 1.813 0.415; F 1.125 -0.408 1.429; F -1.134 0.407 -1.422", "notes_on_the_results": {"doubts": ["CCSD(T) is unsure, since its triples move it by 0.80 eV for the vertical ionisation energy.", "The methods disagree on the spin of OsF4: the triplet is lower in r²SCAN-D4, by up to 0.07 eV. The relaxed OsF4 is taken as the quintet in every method."]}, "run_times": ["ωB97X-D3(BJ) relaxations of a neutral species, with its vibrations, and its single points in four functionals and with spin–orbit coupling, and its ions at that structure, its Hartree–Fock orbitals and its dipole in small fields, in PySCF (5 atoms): 2,096 s on 4 vCPUs (AMD EPYC).", "ωB97X-D3(BJ) single points of a neutral and its cation, with the neutral's Hartree–Fock orbitals and G0W0 levels, in PySCF (5 atoms): 57 s on 4 vCPUs (AMD EPYC)."]}